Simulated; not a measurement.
{"step": "Rh(acac)(CO)2* → Rh(CO)2* + acac*", "covered_by": "C2H5*, 8 in the cell, or 5.1 a nm²", "abbreviations": {"acac": "acetylacetonate, C5H7O2"}, "face": "Rh(111)", "about": "Part of a network of reactions for the thermal atomic layer deposition of Rh on itself. The slab was cut from the crystal at rev-vdW-DF2's lattice (a = 3.811 Å), and is 6.6 Å thick, with its lowest 50% of atoms held. In rev-vdW-DF2's tests of this slab with Cl, CO and an adatom, a finer k-mesh than the energies' moved an energy of adsorption by up to 0.01 eV (0.6%), a wider cell (where the site was the same) by 0.04 eV (2.1%), and more held layers by 0.06 eV (3.0%), where the percentages are of those energies' mean size. The clean slab has no moment in rev-vdW-DF2, but r²SCAN+rVV10 has a magnetic state that is 3 meV an atom lower, which isn't used.", "method": "Plane-wave PAW DFT in our DFT code. rev-vdW-DF2 made the structures and vibrations, from starts that learned potentials proposed, and r²SCAN+rVV10, optB88-vdW and RPBE are single points on those structures. optB88-vdW is close kin to rev-vdW-DF2, so their agreement shows little. RPBE has no dispersion, so it binds large fragments too weakly, to the slab and to each other. A star marks what is adsorbed. Energies are electronic, with no zero-point energy unless they say so. PET-MAD ran with D3 dispersion. The slab is Rh100, with its lowest 50 atoms held, in a cell of 1.57 nm² by 25 Å, with a dipole correction. Its k-mesh is 2×2 shifted for structures and 3×3 for energies, which are extrapolated from a Gaussian smearing of 0.2 eV. Each energy had a search for lower electronic states. rev-vdW-DF2's also tested for a magnet, and the other methods have spin only where it found one. In a bond or a structure the slab's atoms are marked (s) and the layer's (l), and z is from the slab's highest atom under the layer alone. Atoms count as bonded within 1.22 times the sum of their covalent radii plus 0.1 Å, and hollows of different stacking aren't told apart. Wavenumbers are with the slab held still, so by the reduced mass the stretch of a bond to one of its atoms is too low, by up to about half where that atom is much the lighter. The layer is held still too, so the stretch of a heavy atom's bond to one of its light atoms can be several times too low. The layer's copies are spectators, and whatever the equation names is added to them. Every structure has that same count, which stay whole on the slab but are arranged anew, and its energy is taken against the layer alone, as its own search arranged it, which needn't be the lowest way. What is added can squeeze the spectators into the rest of a small cell, which can cost more than on a wide face at this coverage. Only a metal atom that is added, bare or in a complex, may bond to spectators, and not if one of its ligands is their like. Any other bond to one counts as another species, and so as another step. Whether such a layer would form, or last at a process's temperature, isn't tested here. Each reactant and product is at its lowest found, in a cell of its own with the whole layer. But Rh(acac)(CO)2* was sought by landing the free molecule, so a lower form may lie behind a barrier. A path may pass through such a form, and the values still count from the given one.", "the_layer_alone_in_rev-vdW-DF2": {"copies_by_their_bonds": {"C to 1 Rh": 6, "C to 2 Rh; H to 1 Rh": 2}}, "search": "The learned potential PET-MAD began 64 scans, tried tops in 224 further arrangements of the spectators, and refined the lowest. DFT tried 1 of its lowest paths, and a lower one may exist. Moves between sites, of the spectators too, are taken to be faster than the step.", "known_errors": ["Against 15 barriers of small molecules on Ru, Rh, Ir and NiAl, derived from measurements (three are those of functionals that match molecular beams, one of them RPBE), the mean absolute error was 0.41 eV (46% of the mean size) in rev-vdW-DF2, 0.50 (55%) in r²SCAN+rVV10, 0.35 (39%) in optB88-vdW and 0.16 (18%) in RPBE. On average rev-vdW-DF2 put the 7 from the gas 0.56 eV (77%) too low, the 5 splittings on the surface 0.29 eV (31%) too low and the 3 recombinations 0.28 eV (22%) too high. In rev-vdW-DF2, 29 differences between them of over 0.2 eV (0.87 on average) were 58% off, and 86% had the right sign. So rev-vdW-DF2 missed our pass mark (0.2 eV and 25%, with differences under 50% off and 85% right in sign). RPBE met it. Trends between faces are barely tested. No measured case had a halogen, a precursor or a large ligand, or was on Mo or a silicide.", "In all 26 whole reactions that were checked against tabulated enthalpies (of metal halides, carbonyls and RuO₄), all four methods put the way from the gaseous precursor to the film too far uphill, by a mean 1.6 to 1.9 eV a molecule (47% to 57% of the mean size). Their spread doesn't show this error, and how it's shared among the steps is unknown.", "That check is of clean faces. Among spectators only two values were checked, water's binding among O on Ru and CO's barrier to burning among O on Rh (with 0.44 of a layer, against the measured 0.5), and the mean absolute error was 0.18 eV (20% of the mean size) in rev-vdW-DF2, 0.33 (37%) in r²SCAN+rVV10, 0.18 (21%) in optB88-vdW and 0.27 (30%) in RPBE. These are too few for a pass.", "A lower arrangement may exist. A fragment that is no step's reactant has seldom had such a start.", "Of 161 random states and tops on covered faces, a search twice as long from another seed found one lower by over 0.1 eV for 29 (18%), by 1.12 eV at most, and only a higher one for 25. It found one for 1 of the 2 that had none.", "In 14 random cases with no spin in the narrower cells, VASP's r²SCAN+rVV10 gave the saddles' heights over their two ends within 0.008 eV of this program's on average (1.0% of their mean size), and 0.04 eV at worst."], "outcome": "The top is a saddle that was converged on DFT's forces, with a negative curvature along its mode. DFT relaxations from its two sides gave the structures before and after it. Those could stop at 0.05 eV/Å, so either may be a shelf and no true minimum.", "top_above_the_reactants_eV": {"covered": {"rev-vdW-DF2": 2.28, "r²SCAN+rVV10": 2.2, "optB88-vdW": 2.35, "RPBE": 3.28, "range": "1.08 eV, 43% of their mean size (0.15 eV without RPBE)"}, "clean": {"rev-vdW-DF2": 0.96, "r²SCAN+rVV10": 0.95, "optB88-vdW": 0.98, "RPBE": 0.9}}, "top_above_the_free_molecule_eV": {"covered": {"rev-vdW-DF2": 0.62, "r²SCAN+rVV10": -0.03, "optB88-vdW": 0.69, "RPBE": 4.74, "range": "4.77 eV, 314% of their mean size (0.72 eV without RPBE)", "signs": "too near zero to tell"}, "clean": {"rev-vdW-DF2": -2.31, "r²SCAN+rVV10": -2.99, "optB88-vdW": -2.29, "RPBE": 0.23}}, "entrance": "PET-MAD pressed the molecule through the layer onto the slab and lifted it off in several ways, and DFT relaxed only the highest point of the lowest one or two, with the height of its centre held and springs that keep its bonds from stretching far, which can raise it. A point whose layer then moved by over 0.8 Å is passed over, so the easiest way in may be lower. It lay 5.5 Å from the slab, and at 0.15 eV against the free molecule in rev-vdW-DF2. It was still 1.2 Å above the layer there, so that energy probably comes from bending the molecule or rearranging the layer, which weren't told apart. It may be a real cost of getting ready to bind, or may be the search's. The layer moved by up to 0.6 Å in that relaxation, so a point further in may lie higher.", "rates": {"about": "By transition-state theory, at kT/h over the highest in free energy of the top and the two sides, with no tunnelling, diffusion or count of equivalent paths. Where two fragments meet, a constant is per site, and is to be multiplied by both coverages. The adsorbate's atoms vibrate harmonically on a rigid slab, with imaginary modes and those under 50 cm⁻¹ raised to that, which understates the entropy of what is loosely bound. They leave out the layer's own vibrations and the entropy of its arrangements. The products apart have no energy here, so no rise to them is counted.", "°C": [200, 300, 400], "forward": {"rev-vdW-DF2_zero_point_change_to_the_top_eV": -0.08, "rev-vdW-DF2_prefactor_over_the_top_at_300_°C_per_s": "9.0e+11", "log10_rate_constant_per_s": {"rev-vdW-DF2": [-11.5, -7.4, -4.5], "r²SCAN+rVV10": [-10.7, -6.7, -3.9], "optB88-vdW": [-12.3, -8.1, -5.1], "RPBE": [-22.2, -16.2, -12.0], "range": [11.5, 9.5, 8.1], "range_without_RPBE": [1.6, 1.4, 1.2]}}, "from_the_gas": {"about": "Of an ideal gas that is trapped at every collision, and then either leaves or takes this step, on 15 sites a nm². It assumes a free way to where the path begins, which may be a ready hole in the layer, so the real chance may be orders of magnitude lower.", "collisions_per_site_and_s_at_10_Pa": [5000.0, 4600.0, 4200.0], "log10_chance_per_collision_if_the_way_in_is_free": {"rev-vdW-DF2": [-14.1, -12.9, -12.1], "r²SCAN+rVV10": [-7.1, -7.2, -7.2], "optB88-vdW": [-14.8, -13.5, -12.6], "RPBE": [-57.9, -49.1, -42.9], "range": [50.8, 41.9, 35.7], "range_without_RPBE": [7.7, 6.3, 5.4]}}}, "in_rev-vdW-DF2": {"apart": {"Rh(acac)(CO)2*": "Rh to 3 Rh; C to 1 Rh (×2)"}, "along_the_path": {"before": {"eV_against_the_top_on_the_structures_mesh": -0.16, "parting_Rh1–C10_Å": 2.18, "bonded": "Rh to 2 Rh; O to 1 Rh (×3); C to 1 Rh; C to 3 Rh"}, "top": {"eV_against_the_top_on_the_structures_mesh": 0.0, "parting_Rh1–C10_Å": 2.79, "bonded": "Rh to 3 Rh; O to 1 Rh (×3); C to 1 Rh; C to 3 Rh"}, "after": {"eV_against_the_top_on_the_structures_mesh": -0.09, "parting_Rh1–C10_Å": 3.44, "bonded": "Rh to 3 Rh; O to 1 Rh (×3); C to 1 Rh; C to 3 Rh; Rh to a spectator's H"}}, "at_the_top": {"bonds_to_the_slab_Å": {"Rh1–Rh(s)": [2.72, 2.75, 3.04], "O7–Rh(s)": [2.09], "C8–Rh(s)": [2.11], "O15–Rh(s)": [2.09], "C18–Rh(s)": [2.07, 2.16, 2.41], "O19–Rh(s)": [2.15]}, "own_bonds_Å": {"C2–C6": 1.51, "C6–O7": 1.24, "C6–C8": 1.5, "C8–C10": 1.52, "C10–C11": 1.52, "C10–O15": 1.27, "Rh1–C16": 1.86, "C16–O17": 1.16, "Rh1–C18": 1.92, "C18–O19": 1.25}, "bader_charge_e": -0.81, "bader_charges_e": {"Rh1": 0.31, "C2": -0.0, "C6": 0.87, "O7": -1.07, "C8": -0.13, "C10": 0.78, "C11": 0.01, "O15": -1.08, "C16": 0.91, "O17": -1.13, "C18": 0.55, "O19": -1.06}, "work_function_eV": {"the_layer_alone": 4.28, "with_it": 4.09}, "wavenumbers_cm-1": "90i 43 69 75 100 109 124 130 171 192 204 216 222 229 235 258 302 312 330 341 359 396 404 459 486 494 533 595 597 615 768 834 893 943 951 998 1006 1103 1158 1208 1326 1341 1390 1408 1425 1428 1432 1455 1570 1933 2804 2924 2940 3006 3027 3047 3091", "to_the_nearest_spectators_Å": ["Rh1–H(l) 2.03", "O7–H(l) 2.05", "O7–H(l) 2.26"], "structure_Å": "Rh1 0.00 0.00 2.21; C2 3.79 -1.29 4.11; H3 4.83 -0.93 4.20; H4 3.15 -0.55 4.62; H5 3.68 -2.26 4.60; C6 3.44 -1.33 2.65; O7 3.96 -0.45 1.95; C8 2.58 -2.39 2.04; H9 3.03 -3.36 2.35; C10 1.19 -2.49 2.65; C11 1.00 -2.70 4.14; H12 1.41 -1.89 4.75; H13 -0.07 -2.81 4.35; H14 1.50 -3.64 4.42; O15 0.23 -2.91 1.93; C16 0.31 0.46 3.98; O17 0.55 0.75 5.08; C18 1.35 1.11 1.42; O19 2.35 1.71 1.88; Rh(s) -1.31 -0.24 -0.16; Rh(s) 1.40 -0.23 -0.15; Rh(s) 0.05 2.07 -0.02; Rh(s) 4.12 -0.25 -0.13; Rh(s) 2.74 -2.55 -0.05; Rh(s) 0.07 -2.57 -0.13; Rh(s) 2.82 2.17 -0.17; H(l) -1.25 -1.44 2.90; H(l) 4.66 1.45 2.29; H(l) 6.08 0.17 2.38"}}, "notes": ["In RPBE the reactant lies above the free molecule at this structure, so barriers and rates from that state mean little there."], "run_times": ["a search for a fragment's layers with the learned potential PET-MAD (212 atoms): 8,177 s on 16 vCPUs (AMD EPYC).", "anneals by molecular dynamics, and relaxations with a learned potential, and not DFT (156 atoms): 129 s on one shared H100.", "relaxations with a learned potential, and not DFT (156 atoms): 2 s on one shared H100.", "rev-vdW-DF2 relaxation of a slab in our DFT code, 4 runs (156 atoms): 274 to 561 s each on 16 vCPUs (AMD EPYC).", "rev-vdW-DF2 single point on a slab in our DFT code, with a search for lower electronic states, 3 runs (156 to 175 atoms): 57 to 3,180 s each on 16 vCPUs (AMD EPYC, Intel Xeon).", "a search for a fragment's poses with the learned potential PET-MAD (119 atoms): 940 s on 16 vCPUs (AMD EPYC).", "a search for a step's saddles with the learned potential PET-MAD, 2 runs (119 to 175 atoms): 2,220 to 9,874 s each on 16 vCPUs (AMD EPYC, Intel Xeon).", "a search for a fragment's poses among spectators with the learned potential PET-MAD (175 atoms): 5,841 s on 16 vCPUs (Intel Xeon).", "rev-vdW-DF2 search for a saddle and its ends in our DFT code, with the learned potential PET-MAD choosing the steps (175 atoms): 969 s on 16 vCPUs (AMD EPYC).", "r²SCAN+rVV10 single point on a slab in our DFT code, with a search for lower electronic states, 2 runs (156 to 175 atoms): 515 to 697 s each on 16 vCPUs (AMD EPYC, Intel Xeon).", "optB88-vdW single point on a slab in our DFT code, with a search for lower electronic states, 2 runs (156 to 175 atoms): 132 to 185 s each on 16 vCPUs (AMD EPYC).", "RPBE single point on a slab in our DFT code, with a search for lower electronic states, 2 runs (156 to 175 atoms): 142 to 168 s each on 16 vCPUs (AMD EPYC, Intel Xeon).", "rev-vdW-DF2 force constants of an adsorbate by finite differences in our DFT code, 4 runs (175 atoms): 1,124 to 1,711 s each on 16 vCPUs (AMD EPYC, Intel Xeon)."]}